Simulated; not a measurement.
{"fragment": "SiH3N(CH3)2", "formula": "SiC2H9N", "covered_by": "Cl*, 10 in the cell, or 8.1 a nm²", "face": "tetragonal MoSi₂(112)", "about": "Part of a network of reactions for the thermal atomic layer deposition of MoSi2 on itself. The slab was cut from the crystal at rev-vdW-DF2's lattice (a = 3.215, c = 7.867 Å), and is 8.3 Å thick, with its lowest 57% of atoms held and Si outermost. In rev-vdW-DF2 it had the lowest surface energy of 19 endings of 9 low-index faces that aren't polar, each in its smallest cell, at chemical potentials midway between those of the film's equilibria with its two neighbouring solids. In rev-vdW-DF2's tests of this slab with Cl, CO and an adatom, a finer k-mesh than the energies' moved an energy of adsorption by up to 0.02 eV (1.8%), a wider cell (where the site was the same) by 0.03 eV (2.3%), and more held layers by 0.09 eV (7.4%), where the percentages are of those energies' mean size. Its outer atoms shift off their symmetric places, in patterns that lie within 0.02 eV a cell of one another. The film is taken to be this form of the crystal, though it may grow in another, or be amorphous.", "method": "Plane-wave PAW DFT in our DFT code. rev-vdW-DF2 made the structures and vibrations, from starts that learned potentials proposed, and r²SCAN+rVV10, optB88-vdW and RPBE are single points on those structures. optB88-vdW is close kin to rev-vdW-DF2, so their agreement shows little. RPBE has no dispersion, so it binds large fragments too weakly, to the slab and to each other. A star marks what is adsorbed. Energies are electronic, with no zero-point energy unless they say so. PET-MAD ran with D3 dispersion. The slab is Mo24Si60, with its lowest 48 atoms held, in a cell of 1.24 nm² by 27.5 Å, with a dipole correction. Its k-mesh is 2×2 shifted for structures and 3×3 for energies, which are extrapolated from a Gaussian smearing of 0.2 eV. Each energy had a search for lower electronic states. rev-vdW-DF2's also tested for a magnet, and the other methods have spin only where it found one. In a bond or a structure the slab's atoms are marked (s) and the layer's (l), and z is from the slab's highest atom under the layer alone. Atoms count as bonded within 1.22 times the sum of their covalent radii plus 0.1 Å, and hollows of different stacking aren't told apart. Wavenumbers are with the slab held still, so by the reduced mass the stretch of a bond to one of its atoms is too low, by up to about half where that atom is much the lighter. The layer is held still too, so the stretch of a heavy atom's bond to one of its light atoms can be several times too low. The layer's copies are spectators, and whatever the equation names is added to them. Every structure has that same count, which stay whole on the slab but are arranged anew, and its energy is taken against the layer alone, as its own search arranged it, which needn't be the lowest way. What is added can squeeze the spectators into the rest of a small cell, which can cost more than on a wide face at this coverage. Only a metal atom that is added, bare or in a complex, may bond to spectators, and not if one of its ligands is their like. Any other bond to one counts as another species, and so as another step. Whether such a layer would form, or last at a process's temperature, isn't tested here.", "the_layer_alone_in_rev-vdW-DF2": {"copies_by_their_bonds": {"Cl to 1 Si": 7, "Cl to 1 Mo and 1 Si": 3}, "it_rebuilds_the_face": "It moves atoms of the slab by up to about 1.3 Å."}, "known_errors": ["Against 9 binding energies of H, O and small molecules on Ru, Rh and Ir, derived from measurements, the mean absolute error was 0.33 eV (29% of the mean size) in rev-vdW-DF2, 0.49 (43%) in r²SCAN+rVV10, 0.33 (29%) in optB88-vdW and 0.29 (25%) in RPBE. In rev-vdW-DF2, all of them were too strong. RPBE's error is mostly that of NH₃ and two alkanes, which it binds too weakly or not at all. In rev-vdW-DF2, 7 differences between them of over 0.2 eV (0.61 on average) were 25% off, and 100% had the right sign. So rev-vdW-DF2 missed our pass mark (0.2 eV and 25%, with differences under 50% off and 85% right in sign). Trends between faces are barely tested. No measured case had a halogen, a precursor or a large ligand, or was on Mo or a compound.", "That check is of clean faces. Among spectators only two values were checked, water's binding among O on Ru and CO's barrier to burning among O on Rh (with 0.44 of a layer, against the measured 0.5), and the mean absolute error was 0.18 eV (20% of the mean size) in rev-vdW-DF2, 0.33 (37%) in r²SCAN+rVV10, 0.18 (21%) in optB88-vdW and 0.27 (30%) in RPBE. These are too few for a pass.", "A lower arrangement may exist. A fragment that is no step's reactant has seldom had such a start.", "Of 161 random states and tops on covered faces, a search twice as long from another seed found one lower by over 0.1 eV for 29 (18%), by 1.12 eV at most, and only a higher one for 25. It found one for 1 of the 2 that had none.", "In 14 random cases with no spin in the narrower cells, VASP's r²SCAN+rVV10 gave the saddles' heights over their two ends within 0.008 eV of this program's on average (1.0% of their mean size), and 0.04 eV at worst."], "search": "The learned potential PET-MAD relaxed 112 starts, and then 96 changes to the lowest. The starts brought the free molecule down onto the layer or into a hole in it, or took its poses from the clean face, so a lower form may lie behind a barrier. Some were set aside, as one of the slab's atoms left its site (8 starts); it bonded to a spectator (6 starts). Another learned potential relaxed the lowest again. DFT relaxed 3 of the proposed structures.", "reaction": "SiH3N(CH3)2(g) → SiH3N(CH3)2*", "its_energy_eV": {"covered": {"rev-vdW-DF2": -0.52, "r²SCAN+rVV10": -0.53, "optB88-vdW": -0.66, "RPBE": 0.39, "range": "1.05 eV, 200% of their mean size (0.14 eV without RPBE)", "signs": "differ, but only by RPBE's"}, "clean": {"rev-vdW-DF2": -1.28, "r²SCAN+rVV10": -1.38, "optB88-vdW": -1.3, "RPBE": -0.22}}, "rise_from_the_clean_face_eV": {"rev-vdW-DF2": 0.76, "r²SCAN+rVV10": 0.85, "optB88-vdW": 0.64, "RPBE": 0.62, "range": "0.23 eV, 32% of their mean size (0.21 eV without RPBE)", "signs": "agree"}, "in_rev-vdW-DF2": {"bonded": "it lies clear of the slab", "bonded_on_the_clean_face": "N to 1 Si", "bonds_to_the_slab_Å": "none, and the nearest contact is 2.71 Å", "own_bonds_Å": {"C1–N5": 1.45, "N5–C6": 1.45, "N5–Si10": 1.73, "Si10–H11": 1.49, "Si10–H12": 1.49, "Si10–H13": 1.52}, "bader_charge_e": 0.12, "bader_charges_e": {"C1": 0.35, "N5": -1.43, "C6": 0.36, "Si10": 2.75}, "work_function_eV": {"the_layer_alone": 5.7, "with_it": 5.29}, "wavenumbers_cm-1": "46 54 56 72 96 112 181 228 268 287 293 363 644 699 716 874 887 932 993 1054 1078 1120 1177 1262 1399 1419 1422 1430 1444 1467 1926 2162 2189 2870 2874 2915 2923 3008 3018", "to_the_nearest_spectators_Å": ["H7–Cl(l) 3.31", "Si10–Cl(l) 3.39", "Si10–Cl(l) 3.56"], "structure_Å": "C1 0.00 0.00 3.72; H2 0.48 -0.94 3.42; H3 -0.42 -0.13 4.73; H4 -0.85 0.18 3.03; N5 0.96 1.09 3.70; C6 0.40 2.36 4.13; H7 -0.39 2.72 3.44; H8 -0.05 2.26 5.13; H9 1.19 3.13 4.18; Si10 2.48 0.92 2.91; H11 3.38 1.99 3.41; H12 2.98 -0.45 3.21; H13 2.42 1.03 1.39; Cl(l) -1.64 5.41 1.96; Cl(l) 5.46 0.30 1.41; Cl(l) 1.67 4.02 1.36"}, "notes": ["SiH3N(CH3)2* is bound differently on the clean face (N to 1 Si), so the two faces' values are of unlike states."], "notes_on_the_results": {"doubts": ["SiH3N(CH3)2*, with the layer, moves an atom of the slab by about 1.35 Å, so it doesn't simply lie on the face as that was cut."]}, "run_times": ["a search for a fragment's layers with the learned potential PET-MAD (102 atoms): 1,778 s on 16 vCPUs (AMD EPYC).", "anneals by molecular dynamics, and relaxations with a learned potential, and not DFT (94 atoms): 93 s on one shared H100.", "relaxations with a learned potential, and not DFT, 2 runs (94 to 107 atoms): 1 to 2 s each on one shared H100.", "rev-vdW-DF2 relaxation of a slab in our DFT code, 7 runs (94 to 107 atoms): 45 to 859 s each on 16 vCPUs (AMD EPYC, Intel Xeon).", "rev-vdW-DF2 single point on a slab in our DFT code, with a search for lower electronic states, 4 runs (94 to 107 atoms): 84 to 444 s each on 16 vCPUs (AMD EPYC, Intel Xeon).", "a search for a fragment's poses with the learned potential PET-MAD (97 atoms): 1,043 s on 16 vCPUs (AMD EPYC).", "a search for a fragment's poses among spectators with the learned potential PET-MAD (107 atoms): 1,151 s on 16 vCPUs (AMD EPYC).", "r²SCAN+rVV10 single point on a slab in our DFT code, with a search for lower electronic states, 2 runs (94 to 107 atoms): 153 to 399 s each on 16 vCPUs (AMD EPYC, Intel Xeon).", "optB88-vdW single point on a slab in our DFT code, with a search for lower electronic states, 2 runs (94 to 107 atoms): 60 to 193 s each on 16 vCPUs (Intel Xeon).", "RPBE single point on a slab in our DFT code, with a search for lower electronic states, 2 runs (94 to 107 atoms): 40 to 41 s each on 16 vCPUs (AMD EPYC).", "rev-vdW-DF2 force constants of an adsorbate by finite differences in our DFT code, 3 runs (107 atoms): 404 to 840 s each on 16 vCPUs (AMD EPYC, Intel Xeon)."]}